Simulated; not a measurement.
{"formula": "Y2Co3AlGe4", "space_group": "P-4m2", "property": "Bader charges", "method": {"name": "r²SCAN, with Bader's analysis of the density", "program": "our DFT code", "known_error": "In our tests on over 100 crystals, our DFT code's and VASP's mean charges of an element differed by 0.01 e in the median, and by about 0.3 e at most, in perchlorates, where our DFT code's match a calculation with all the electrons."}, "notes": ["Sites are numbered by element in the order of the structure's list, and are given only where an element's atoms differ by 0.05 e or more.", "A Bader charge is not an oxidation state: in a salt it's usually smaller, and in an alloy it also counts how the atoms share the space.", "Our own script averages the atoms' charges, and gives any maximum of the density on a bond between two like atoms of a non-metal or metalloid to those atoms.", "Electrons between the atoms, as in an electride, count as an atom's unless the density has a maximum there.", "The remaining notes are on the crystal's structure and ground state.", "r²SCAN puts the magnetic metals Cr, Fe and Co too low in energy beside many of their compounds, so one that has been made can seem unstable, most of all where that element is among its competing phases.", "r²SCAN can give a metal moments that are too large, or that the real one lacks, and can choose the wrong order."], "structure": {"cell": {"a": 4.023, "c": 10.076}, "sites": [["Y", "2g", 0, 0.5, 0.266], ["Co", "1a", 0, 0, 0], ["Co", "2g", 0, 0.5, 0.619], ["Al", "1b", 0.5, 0.5, 0], ["Ge", "1c", 0.5, 0.5, 0.5], ["Ge", "1d", 0, 0, 0.5], ["Ge", "2g", 0, 0.5, 0.8467]], "relaxed_in": "r²SCAN", "starting_structure": "a calculated one from the Alexandria database"}, "values": {"mean_charges_e": {"Y": 1.72, "Co": -0.52, "Al": 1.65, "Ge": -0.88}, "charges_of_unlike_sites_e": {"Co1": -0.31, "Co2": -0.62, "Ge1": -0.26, "Ge2": -0.27, "Ge3": -1.5}, "mean_basin_volumes_Å3": {"Y": 15.0, "Co": 14.9, "Al": 8.5, "Ge": 20.0}}, "ground_state": {"method": "r²SCAN", "program": "our DFT code", "energy_above_hull_meV_per_atom": 96, "magnetic_order": "ferromagnetic"}, "run_times": {"this_property": ["Our DFT code, r²SCAN single point with Bader charges (10 atoms, 576 k-points, spin-polarised): 83 s on 16 vCPUs (Intel Xeon)."]}}